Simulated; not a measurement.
{"formula": "Ac2CuO4", "space_group": "I4/mmm", "property": "magnetic ground state among collinear orders", "method": {"name": "r²SCAN", "program": "dft", "known_error": "On insulators without a U in our tests, it told rightly whether a magnet has a net moment or is an antiferromagnet in 124 of 135, missed measured ordered moments by 0.4 μB on average, and gave an order to 9 of 22 that really have none."}, "notes": ["The moments are spins alone, and a site's is that within a sphere whose radius is about 0.4 of its atom's shortest bond.", "The values with spin–orbit coupling rest on a further run, with no atom moved and the spins started along c. All the others leave it out."], "caution": "Some of these results are doubtful; see the notes after them.", "structure": {"cell": {"a": 3.84, "c": 13.84}, "sites": [["Cu", "2a", 0, 0, 0], ["Ac", "4e", 0, 0, 0.362], ["O", "4c", 0, 0.5, 0], ["O", "4e", 0, 0, 0.1819]], "relaxed_in": "r²SCAN", "starting_structure": "a calculated one from the Alexandria database"}, "values": {"magnetic_order": "antiferromagnetic", "kind_of_order_is_decided_in_this_method": true, "net_moment_μB_per_formula_unit": 0.0, "site_moments_μB": {"Cu": [0.5, -0.5]}, "with_spin_orbit": {"sizes_of_spin_moments_μB": {"Cu": 0.5}}, "without_it_on_the_same_k_points": {"sizes_of_spin_moments_μB": {"Cu": 0.5}}, "list_of_orders": [{"order": "the ground state's order (spins opposed in all of the Cu–Cu pairs at 3.84 Å and half at 7.44 Å)", "energy_meV_per_magnetic_atom": -100}, {"order": "no moments", "energy_meV_per_magnetic_atom": 0}]}, "ground_state": {"method": "r²SCAN", "program": "dft", "energy_above_hull_meV_per_atom": 0}, "notes_on_the_results": {"notes": ["By their coarse meshes of k-points, the list's energies can be several meV off.", "Spins are opposed in all of the Cu–Cu pairs at 3.84 Å and in none at 5.43 Å. The spins form alternating (110) layers, 2.7 Å apart. The pairs that O bridges at over 140° are Cu–O–Cu at 3.84 Å (180°), all opposed.", "This is the lowest state found from seven collinear starts. The list's distances and energies, per Cu, are from rougher runs with fewer k-points, on the structure relaxed from parallel spins. With the two compared states relaxed and with the full k-points, this state lies 98 meV per Cu below the state without moments. In the list, the state at 0 is a metal.", "Without a U, the gap in r²SCAN of a compound with moments on an open d shell can be several times too narrow."]}}